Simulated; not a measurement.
{"formula": "TlSe", "space_group": "I4/mcm", "property": "lattice thermal conductivity", "of": {"temperature_K": 300}, "method": {"name": "the phonons' Boltzmann equation with three-phonon, four-phonon and isotope scattering, and wave-like tunnelling between branches, on forces from r²SCAN+rVV10", "program": "The DFT code, phono3py 4.13 and FourPhonon 1.3, with our own scripts for the force constants", "known_error": "In our test of r²SCAN near 300 K on 7 crystals with such strongly damped phonons, it was typically a factor of 1.4 from the measured value, and mostly too low."}, "notes": ["The conductivity is a mean over directions, for the perfect lattice as it is at 0 K, whether or not that survives to this temperature.", "The force constants were fitted to the forces in 90 randomly displaced supercells, without the long-range forces of Born charges, for which the crystal's gap in r²SCAN+rVV10 is too narrow.", "The strongest bonds set the cubic forces' share, which says little of a loosely held atom.", "The carriers' medians are weighted by the heat that each mode carries, and that of the free path needn't be the product of the other two. These medians follow whichever modes still carry the heat, so more scattering can raise them.", "The carriers' speed along a direction is only its part that way, and the figures that name no direction are of the mean.", "Branches are counted from the lowest at each wavevector.", "The phonons' mesh has 1,458 wavevectors, and a listed mode's share of the heat is that of all its equivalent wavevectors together. The modes nearest Γ also stand for the longer waves that the mesh misses, so their shares, and those of the lowest frequencies, depend on the mesh. The four-phonon rates are sampled at random, so the lifetime and share of a mode that is scattered mostly that way can be far off.", "Tunnelling between branches is in the conductivity, and is left out of the shares of the heat and of the medians.", "An element's sites are numbered in the order in which the structure lists them.", "Wavevectors q are in the reciprocal axes of the conventional cell.", "The vibrations are calculated without spin–orbit coupling, which can shift them with such heavy atoms."], "caution": "Some of these results are doubtful; see the notes after them.", "structure": {"cell": {"a": 8.022, "c": 7.028}, "sites": [["Tl", "4a", 0, 0, 0.25], ["Tl", "4b", 0, 0.5, 0.25], ["Se", "8h", 0.1802, 0.6802, 0]], "relaxed_in": "r²SCAN+rVV10", "starting_structure": "a measured one from the Crystallography Open Database"}, "values": {"conductivity_W_per_m_K": 0.56, "conductivity_by_axis_W_per_m_K": {"a": 0.37, "b": 0.37, "c": 0.96}, "isotopically_pure_conductivity_W_per_m_K": 0.56, "conductivity_in_100_nm_grains_W_per_m_K": 0.51, "conductivity_by_axis_within_one_100_nm_grain_W_per_m_K": {"a": 0.33, "b": 0.33, "c": 0.88}, "frequency_below_which_heat_is_carried_in_100_nm_grains_cm-1": {"50%": 34, "90%": 84}, "percent_of_heat_by_the_lowest_three_branches_in_100_nm_grains": 43, "lattice_thermal_diffusivity_mm2_per_s": 0.39, "isochoric_heat_capacity_MJ_per_m3_K": 1.44, "heat_carriers": {"median_free_path_nm": 3.6, "median_speed_km_per_s": 1.2, "median_lifetime_ps": 3.1, "percent_of_heat_capacity_that_carries_half_the_heat": 4.5}, "heat_carriers_along_the_best_direction": {"median_speed_km_per_s": 1.2, "median_lifetime_ps": 2.6, "percent_of_heat_capacity_that_carries_half_the_heat": 3.1}, "heat_carriers_along_the_worst_direction": {"median_speed_km_per_s": 0.68, "median_lifetime_ps": 4.7, "percent_of_heat_capacity_that_carries_half_the_heat": 1.1}, "frequency_below_which_heat_is_carried_cm-1": {"50%": 31, "90%": 81}, "percent_of_heat_by_frequency_cm-1": {"0 to 10": 7, "10 to 20": 26, "20 to 30": 15, "30 to 40": 17, "40 to 50": 9, "50 to 60": 5, "60 to 70": 5, "70 to 80": 6, "80 to 90": 4, "90 to 100": 3, "over 100": 3}, "percent_of_heat_by_branch": {"1": 16, "2": 20, "3": 12, "4": 4, "5": 6, "6": 7, "7 to 24": 35}, "modes_that_carry_the_most_heat": [{"branch": 3, "at": "q = (1/9, 0, 1/9)", "equivalent_wavevectors": 8, "frequency_cm-1": 17, "speed_km_per_s": 2.3, "lifetime_ps": 13, "percent_of_heat": 2.4}, {"branch": 2, "at": "q = (1/9, 0, 1/9)", "equivalent_wavevectors": 8, "frequency_cm-1": 10, "speed_km_per_s": 1.5, "lifetime_ps": 30, "percent_of_heat": 2.1}, {"branch": 3, "at": "q = (1/9, 0, 0)", "equivalent_wavevectors": 4, "frequency_cm-1": 11, "speed_km_per_s": 2.4, "lifetime_ps": 17, "percent_of_heat": 1.7}, {"branch": 3, "at": "q = (0, 0, 1/9)", "equivalent_wavevectors": 2, "frequency_cm-1": 15, "speed_km_per_s": 2.7, "lifetime_ps": 20, "percent_of_heat": 1.6}, {"branch": 2, "at": "q = (1/9, 0, 0)", "equivalent_wavevectors": 4, "frequency_cm-1": 6, "speed_km_per_s": 1.3, "lifetime_ps": 55, "percent_of_heat": 1.6}, {"branch": 2, "at": "q = (1/9, 1/9, 1/9)", "equivalent_wavevectors": 8, "frequency_cm-1": 12, "speed_km_per_s": 1.4, "lifetime_ps": 27, "percent_of_heat": 1.5}, {"branch": 1, "at": "q = (1/9, 0, 0)", "equivalent_wavevectors": 4, "frequency_cm-1": 5, "speed_km_per_s": 1.1, "lifetime_ps": 62, "percent_of_heat": 1.4}, {"branch": 3, "at": "q = (1/9, 1/9, 0)", "equivalent_wavevectors": 4, "frequency_cm-1": 15, "speed_km_per_s": 2.2, "lifetime_ps": 17, "percent_of_heat": 1.3}], "heat_capacity_weighted_anharmonic_linewidth_percent_of_frequency": 7.1, "cubic_forces_at_classical_thermal_displacements_percent_of_harmonic": 24, "four_phonon_percent_of_heat_carrying_phonons_scattering": 33, "tunnelling_percent_of_conductivity": 14}, "measured": ["The measured thermal conductivity of the lattice is 0.62 W/(m K), at 295 K (Dutta et al., Journal of the American Chemical Society, 2019).", "Defects scatter too, so a real sample's value tends to lie below a perfect crystal's.", "Measured: thermal conductivity 0.5 W/(m K) (300 K)."], "ground_state": {"method": "r²SCAN+rVV10", "program": "dft", "energy_above_hull_meV_per_atom": 0, "magnetic_order": "none"}, "notes_on_the_results": {"notes": ["The conductivity would be 54% higher without four-phonon scattering, and 2% lower in the relaxation-time approximation.", "Our own correction for the longest sound waves, which phono3py's mesh samples poorly, gives 6% of the conductivity.", "The grains' walls are taken to scatter every phonon. The conductivity in grains includes 0.08 W/(m K) of tunnelling, which was calculated again with the walls' scattering added to the modes' widths. The values by axis within one grain include tunnelling.", "Tunnelling isn't calculated again for the mean values without four-phonon scattering and with one isotope of each element, but is held at 0.08 W/(m K).", "By the fitted force constants, the lowest optical mode at Γ is 20 cm⁻¹, moving the atoms mostly along c, with 85% of its kinetic energy on Tl (64% on Tl1 and 21% on Tl2) and 15% on Se; and the lowest mode of the waves that double the cell, at q = (1/2, 1/2, 0), is 14 cm⁻¹, moving the atoms mostly along c, with 99% of its kinetic energy on Tl (97% on Tl1). Under 40 cm⁻¹ the fit can be off by tens of cm⁻¹, and can hide a weak instability. A mode can be low because its atoms are heavy, so these shares needn't show which atom is held most loosely.", "At 300 K its phonons are strongly damped. Heat then also shifts their frequencies, which is left out, and can change the value by a third or more.", "A separate calculation of its harmonic spectrum, by frozen waves, found no imaginary mode at its own wavevectors.", "The remaining notes are on the crystal's structure and ground state.", "Learned potentials relaxed some other structures of this formula and put them higher, and DFT didn't calculate them, so one may still be lower.", "In r²SCAN+rVV10, a gap as narrow as this crystal's is often half the real one, or less."]}, "run_times": {"this_property": ["Drawing of randomly displaced supercells: 1 s on 4 vCPUs (Intel Xeon).", "r²SCAN+rVV10 single point, 94 runs: from 11 s (32 atoms, 16 k-points) to 82 s (40 atoms, 72 k-points) on 16 vCPUs (AMD EPYC), summing to 38 min.", "phono3py and FourPhonon, phonon Boltzmann transport with three-phonon scattering and randomly sampled four-phonon processes, after a fit of force constants to given forces (8 atoms, 1,458 three-phonon q-points): 5.0 min on 16 vCPUs (AMD EPYC).", "Together these used 11 vCPU-hours."]}}